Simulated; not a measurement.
{"formula": "Ba2CuZnCr2F14", "space_group": "C2/c", "property": "relaxed structure and formation energy", "method": {"name": "r²SCAN+U (U = 1 eV on Cr)", "program": "dft", "known_error": "On oxides and halides with a U in our tests, it missed measured formation enthalpies by 0.03 eV per atom and volumes by 1% on average. Its competing phases and elements may have used any of our builds. Put on one zero, their energies agreed within 0.13 meV per atom in nine of ten, but about one magnetic run in fifty ended in another state."}, "notes": ["A learned potential took the relaxation's first steps, and DFT finished it. No distortion of lower symmetry was looked for, except any that an order of spins or orbitals brings, so the crystal may be unstable against one.", "The hull is built from a list of measured and predicted phases of these elements, in the same method. Most of those were relaxed by a learned potential and then loosely by DFT, which in a few left the potential's cell as it was.", "The energies of the metals with a U, and of O₂, F₂ and Cl₂, each have a shift that is fitted to measured formation enthalpies.", "In our tests on fluorides of Cr and Co, the method favoured the metal's higher valence by about 0.2 eV per metal atom, which bears on the energy above the hull.", "A label such as F1 counts that element's sites, in the structure's order.", "Our list of phases has no other structure of this formula, so none was compared.", "The relaxed crystal is itself among the listed phases, one from the Materials Project.", "r²SCAN+U can choose the wrong magnetic order, or give one to a crystal that really has none."], "caution": "Some of these results are doubtful; see the notes after them.", "values": {"formation_energy_eV_per_atom": -3.181, "energy_above_hull_meV_per_atom": 17, "band_gap_eV": 1.52, "gap_is_direct": false, "least_direct_gap_eV": 1.54, "density_g_per_cm3": 4.94, "volume_Å3_per_atom": 12.99, "magnetic_order": "ferrimagnetic", "kind_of_order_is_decided_in_this_method": false, "net_moment_μB_per_formula_unit": 5.0, "dimensions_of_bonding": 3, "is_polar": false, "nearest_neighbours_Å": {"Cr–F": 1.89, "Cu–F": 1.91, "Zn–F": 2.09, "Ba–F": 2.63}, "neighbours": {"Ba": "10 F at 2.63 to 2.96 Å [1 more F at 3.27 Å]", "Cu": "6 F (2 at 1.91, 2 at 1.94 and 2 at 2.31 Å) [CuF₆ octahedron, uneven bonds, angles 84 to 96°]", "Zn": "6 F (4 at 2.09 and 2 at 2.14 Å)", "Cr": "6 F at 1.89 to 1.93 Å [CrF₆ octahedron, angles 85 to 96°]", "F1 and F4": "1 Cr at 1.90 to 1.93 Å, 1 Zn at 2.09 to 2.14 Å (Cr–F–Zn 113 to 134°) and 1 Ba at 2.77 to 2.96 Å", "F2": "1 Cu at 1.91 Å, 1 Zn at 2.09 Å (Cu–F–Zn 129°) and 1 Ba at 2.67 Å", "F3": "1 Cr at 1.93 Å, 1 Cu at 1.94 Å (Cr–F–Cu 133°) and 1 Ba at 2.81 Å", "F5": "1 Cr at 1.92 Å, 1 Cu at 2.31 Å (Cr–F–Cu 118°) and 2 Ba at 2.74 and 2.83 Å", "F6 and F7": "1 Cr at 1.89 to 1.90 Å and 2 Ba at 2.63 to 2.92 Å"}, "shortest_distances_of_other_pairs_Å": {"Zn–Cr": 3.37, "Cu–Cr": 3.55, "Ba–Cr": 3.56, "Cu–Zn": 3.61, "Ba–Cu": 3.81}, "lowest_mixture_of_other_formulas": [{"formula": "BaZnCrF7", "space_group": "P2_1/c", "share_of_atoms": 0.5, "formation_energy_eV_per_atom": -3.311, "structure_is_from": "the Materials Project"}, {"formula": "BaCrF5", "space_group": "P2_12_12_1", "share_of_atoms": 0.35, "formation_energy_eV_per_atom": -3.615, "structure_is_from": "the Materials Project"}, {"formula": "CuF2", "space_group": "P2_1/c", "share_of_atoms": 0.15, "formation_energy_eV_per_atom": -1.847, "structure_is_from": "the Materials Project"}], "energy_above_that_mixture_meV_per_atom": 17}, "structure": {"cell": {"a": 13.957, "b": 5.17, "c": 14.405, "beta": 91.25}, "sites": [["Ba", "8f", 0.1861, 0.4322, 0.1203], ["Cu", "4a", 0, 0, 0], ["Zn", "4e", 0, 0.9443, 0.25], ["Cr", "8f", 0.1186, 0.4886, 0.3734], ["F", "8f", 0.0051, 0.3892, 0.6628], ["F", "8f", 0.0515, 0.0642, 0.1216], ["F", "8f", 0.0765, 0.3088, 0.4828], ["F", "8f", 0.1105, 0.1953, 0.2909], ["F", "8f", 0.1357, 0.2159, 0.9524], ["F", "8f", 0.1692, 0.3069, 0.7761], ["F", "8f", 0.2461, 0.4054, 0.4099]], "relaxed_in": "r²SCAN+U (U = 1 eV on Cr)", "before_relaxation": {"source": "a calculated one from the Materials Project", "space_group": "C2/c", "cell": {"a": 14.181, "b": 5.314, "c": 14.736, "beta": 91.54}, "sites": [["Ba", "8f", 0.1861, 0.427, 0.1238], ["Cu", "4a", 0, 0, 0], ["Zn", "4e", 0, 0.932, 0.25], ["Cr", "8f", 0.1193, 0.4809, 0.3736], ["F", "8f", 0.0062, 0.4003, 0.6609], ["F", "8f", 0.0474, 0.0598, 0.122], ["F", "8f", 0.0814, 0.2971, 0.4825], ["F", "8f", 0.1126, 0.1936, 0.2893], ["F", "8f", 0.1373, 0.2322, 0.9549], ["F", "8f", 0.1631, 0.3053, 0.7772], ["F", "8f", 0.2499, 0.4022, 0.4038]]}}, "notes_on_the_results": {"notes": ["Through its 10 F, Ba shares a face with 1 Cr, edges with 1 Ba, 1 Cu, 1 Zn and 2 Cr, and corners with 4 Ba, 2 Cu, 1 Zn and 2 Cr. Through its 6 F, Cu shares edges with 2 Ba, and corners with 4 Ba, 2 Zn and 4 Cr. Through its 6 F, Zn shares edges with 2 Ba, and corners with 2 Ba, 2 Cu and 4 Cr. Through its 6 F, Cr shares a face with 1 Ba, edges with 2 Ba, and corners with 2 Ba, 2 Cu and 2 Zn.", "The formation energy is relative to bcc Ba, fcc Cu, hcp Zn, Cr's fitted energy and F₂'s fitted energy.", "The magnetic order is undecided, since the lowest states are too close to rank with confidence.", "Occupations of the d shells' natural orbitals, out of 1 for each spin, with U = 1 eV on Cr: Cr, majority 0.98, 0.97 × 2, 0.25, 0.24 and minority 0.20, 0.19, 0.09 × 2, 0.08.", "The band gap is indirect, from the zone-boundary point k = (1, 0, 0) to the zone-boundary point k = (0.5, 0.5, 0). Both edges of the gap belong to the majority spin. The least direct gap within one spin lies at the zone-boundary point k = (1, 0, 0). Here k is in the reciprocal axes of the conventional cell.", "The crystal has moments on Cu, which has no U, and in our tests on such compounds the gap in r²SCAN+U was typically a third of HSE06's."]}, "run_times": {"relaxation_and_ground_state": ["The learned potential PET-OMat, first guess at the structure, which DFT may not use (40 atoms): 24 s on 4 vCPUs (AMD EPYC).", "r²SCAN+U single point, 25 runs: from 13 s (40 atoms, 24 k-points, light settings) to 54 s (40 atoms, 80 k-points, spin-polarised) on 16 vCPUs (AMD EPYC), summing to 12 min.", "r²SCAN+U relaxation, 3 runs (40 atoms, 24 k-points, spin-polarised): from 30 s (4 steps) to 45 s (6 steps) on 16 vCPUs (AMD EPYC), summing to 1.9 min.", "r²SCAN+U single point with band energies, 2 runs (40 atoms, 80 k-points, spin-polarised): 59 s (bands at 39 k-points) and 76 s (bands at 53 k-points) on 16 vCPUs (AMD EPYC).", "Together these used 4.4 vCPU-hours."]}}